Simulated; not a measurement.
{"formula": "LiSn2As3", "space_group": "Cc", "property": "Mössbauer parameters", "of": {"nucleus": "119Sn"}, "method": {"name": "r²SCAN+rVV10", "program": "dft", "known_error": "In our tests its isomer shifts missed 27 measured ones by 0.12 mm/s on average, and its splittings were typically a quarter off, and too large for tin(II)."}, "notes": ["The parameters are for atoms at rest. Velocities are for the γ ray of 23.87 keV. The splitting has the sign of eQVzz, for the excited level's tabulated quadrupole moment Q of −132 mb (Stone, IAEA, INDC(NDS)-0833, 2021). A site's number counts its element's sites in the structure's order.", "The isomer shift is against CaSnO₃ or SnO₂, from the density at the nucleus by a straight line that is fitted to the measured shifts of 27 sites. How well it ranks similar crystals hasn't been tested.", "Spin–orbit coupling is left out, which can move the gradients at and beside Sn. In our tests it moved some heavy elements' by next to nothing, and Bi's in Bi₂Se₃ by over half."], "caution": "The crystal's structure or ground state is in some doubt; see the notes after the results.", "values": {"sites": {"Sn1": {"isomer_shift_mm_per_s": 1.8, "quadrupole_splitting_mm_per_s": 0.6, "Vzz_1e21_V_per_m2": -7.14, "asymmetry": 0.19, "Vzz_axis": "towards a neighbouring As"}, "Sn2": {"isomer_shift_mm_per_s": 1.8, "quadrupole_splitting_mm_per_s": 0.68, "Vzz_1e21_V_per_m2": -8.24, "asymmetry": 0.1, "Vzz_axis": "towards a neighbouring As"}}, "mean_isomer_shift_mm_per_s": 1.8}, "structure": {"cell": {"a": 7.254, "b": 12.748, "c": 7.249, "beta": 108.88}, "sites": [["Li", "4a", 0, 0.0778, 0], ["Sn", "4a", 0.0069, 0.251, 0.5081], ["Sn", "4a", 0.03, 0.4165, 0.0096], ["As", "4a", 0.3695, 0.079, 0.1255], ["As", "4a", 0.3929, 0.2556, 0.6225], ["As", "4a", 0.4024, 0.417, 0.1415]], "relaxed_in": "r²SCAN+rVV10", "starting_structure": "a calculated one from the Alexandria database"}, "ground_state": {"method": "r²SCAN+rVV10", "program": "dft", "energy_above_hull_meV_per_atom": 4, "magnetic_order": "none"}, "notes_on_the_results": {"notes": ["By Löwdin's projections, Sn1's valence shell holds 1.31 s and 2.22 p electrons, of which the p orbital along the axis of Vzz holds 0.76 electrons, and the two across it 0.73 each on average; Sn2's valence shell holds 1.31 s and 2.22 p electrons, of which the p orbital along the axis of Vzz holds 0.76 electrons, and the two across it 0.73 each on average. These counts move charge from anions to cations, so they compare only between sites with like neighbours, and to about 0.03 electron. In our tests an imbalance of under 0.2 electron followed the gradient poorly. In a few test crystals an s electron was worth about +3.6 mm/s of shift, and a p electron −0.4.", "The remaining notes are on the crystal's structure and ground state.", "At its size, the gap in r²SCAN+rVV10 is typically 20 to 40% too narrow, by our tests, and can be under half the real one."]}, "run_times": {"this_property": ["r²SCAN+rVV10 single point with electric field gradients (12 atoms, 5×5×5 k-mesh): 13 s on 16 vCPUs (Intel Xeon).", "r²SCAN+rVV10 single point (12 atoms, 5×5×5 k-mesh): 14 s on 16 vCPUs (AMD EPYC).", "Together these used 7.2 vCPU-minutes."]}}